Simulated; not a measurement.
{"formula": "Cu5In", "space_group": "C2/m", "property": "electric field gradients and quadrupole couplings", "method": {"name": "r²SCAN", "program": "dft", "known_error": "In our tests on 74 crystals, 83 quadrupole couplings of various elements lay typically 10% from the measured ones, and within 25% four times in five, though small ones can be far off."}, "notes": ["The gradients are for atoms at rest. Vzz is the tensor's principal value of largest size. A coupling is the size of eQVzz/h, for the isotope's tabulated quadrupole moment Q (Stone, IAEA, INDC(NDS)-0833, 2021). A site's number counts its element's sites in the structure's order.", "Spin–orbit coupling is left out, which can move the gradients at and beside In. In our tests it moved some heavy elements' by next to nothing, and Bi's in Bi₂Se₃ by over half."], "caution": "Some of these results are doubtful; see the notes after them.", "values": {"sites": {"Cu1": {"Vzz_1e21_V_per_m2": 2.34, "asymmetry": 0.01, "Vzz_axis": "along c (towards a neighbouring In)", "isotope": "63Cu", "quadrupole_coupling_size_MHz": 12.4, "highest_NQR_line_MHz": 6.22}, "Cu2": {"Vzz_1e21_V_per_m2": -1.11, "asymmetry": 0.54, "Vzz_axis": "at 51° to its shortest bond (to Cu)", "isotope": "63Cu", "quadrupole_coupling_size_MHz": 5.89, "highest_NQR_line_MHz": 3.08}, "Cu3": {"Vzz_1e21_V_per_m2": 0.94, "asymmetry": 0.87, "Vzz_axis": "at 61° to its shortest bond (to Cu)", "isotope": "63Cu", "quadrupole_coupling_size_MHz": 5.01, "highest_NQR_line_MHz": 2.8}, "In": {"Vzz_1e21_V_per_m2": 2.35, "asymmetry": 0.3, "isotope": "115In", "quadrupole_coupling_size_MHz": 43.9, "highest_NQR_line_MHz": 7.26}}}, "structure": {"cell": {"a": 8.33, "b": 3.694, "c": 5.354, "beta": 108.04}, "sites": [["Cu", "2a", 0, 0, 0], ["Cu", "4i", 0.3258, 0, 0.1516], ["Cu", "4i", 0.3349, 0, 0.6864], ["In", "2c", 0, 0, 0.5]], "relaxed_in": "r²SCAN", "starting_structure": "a calculated one from the Alexandria database"}, "ground_state": {"method": "r²SCAN", "program": "dft", "energy_above_hull_meV_per_atom": 39, "magnetic_order": "none"}, "notes_on_the_results": {"notes": ["At Cu1, a coarser mesh of k-points changes the gradient by 6%.", "At Cu2, a coarser mesh of k-points changes the gradient by 11%.", "At Cu3, a coarser mesh of k-points changes the gradient by 9%.", "By Löwdin's projections, Cu1's d orbitals hold 9.79 electrons, and dxy + dx²−y² − (dxz + dyz)/2 − dz² is +0.03, with z along the axis of Vzz; Cu2's d orbitals hold 9.79 electrons, and dxy + dx²−y² − (dxz + dyz)/2 − dz² is −0.02, with z along the axis of Vzz; Cu3's d orbitals hold 9.79 electrons, and dxy + dx²−y² − (dxz + dyz)/2 − dz² is +0.02, with z along the axis of Vzz. These counts move charge from anions to cations, so they compare only between sites with like neighbours, and to about 0.03 electron. A positive imbalance makes Vzz more positive, but uneven p orbitals, which aren't counted, often outweigh it.", "At In, a coarser mesh of k-points may change the gradient by up to a quarter, or by 0.04 × 10²¹ V/m² where it is small.", "Where the asymmetry is near 1, Vzz's sign and axis say little."]}, "run_times": {"this_property": ["r²SCAN single point with electric field gradients, 2 runs (6 atoms): 30 s (2,304 k-points) and 31 s (4,992 k-points) on 16 vCPUs.", "r²SCAN single point (6 atoms, 1,323 k-points): 54 s on 4 vCPUs (Intel Xeon).", "Together these used 20 vCPU-minutes."]}}